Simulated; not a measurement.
{"formula": "Ca2(HF)2(AsF6)(HF2)2F", "space_group": "P4_322", "property": "electric field gradients and quadrupole couplings", "method": {"name": "r²SCAN", "program": "dft", "known_error": "In our tests on 74 crystals, 83 quadrupole couplings of various elements lay typically 10% from the measured ones, and within 25% four times in five, though small ones can be far off."}, "notes": ["The gradients are for atoms at rest. Vzz is the tensor's principal value of largest size. A coupling is the size of eQVzz/h, for the isotope's tabulated quadrupole moment Q (Stone, IAEA, INDC(NDS)-0833, 2021). A site's number counts its element's sites in the structure's order.", "Our tests had no ²H.", "The remaining notes are on the crystal's structure and ground state.", "The gap of a halide in r²SCAN is typically 25 to 35% too narrow, by our tests."], "structure": {"cell": {"a": 7.151, "c": 17.485}, "sites": [["Ca", "8d", 0.259, 0.2719, 0.4634], ["As", "4a", 0, 0.2207, 0], ["H", "8d", 0.1101, 0.3677, 0.6268], ["H", "8d", 0.3842, 0.462, 0.3098], ["F", "4b", 0.5, 0.5137, 0], ["F", "8d", 0.0479, 0.1692, 0.2378], ["F", "8d", 0.0491, 0.2211, 0.9031], ["F", "8d", 0.0558, 0.2949, 0.5714], ["F", "8d", 0.1679, 0.3912, 0.0153], ["F", "8d", 0.1687, 0.4367, 0.6784], ["F", "8d", 0.2923, 0.437, 0.3504]], "relaxed_in": "r²SCAN", "starting_structure": "a measured one from the Crystallography Open Database"}, "values": {"sites": {"Ca": {"Vzz_1e21_V_per_m2": 2.53, "asymmetry": 0.48, "isotope": "43Ca", "quadrupole_coupling_size_MHz": 2.49, "highest_NQR_line_MHz": 0.521}, "As": {"Vzz_1e21_V_per_m2": -1.45, "asymmetry": 0.73, "Vzz_axis": "towards a neighbouring F", "isotope": "75As", "quadrupole_coupling_size_MHz": 10.9, "highest_NQR_line_MHz": 5.91}, "H1": {"Vzz_1e21_V_per_m2": 0.89, "asymmetry": 0.01, "isotope": "2H", "quadrupole_coupling_size_MHz": 0.062, "highest_NQR_line_MHz": 0.047}, "H2": {"Vzz_1e21_V_per_m2": 2.45, "asymmetry": 0.02, "isotope": "2H", "quadrupole_coupling_size_MHz": 0.169, "highest_NQR_line_MHz": 0.128}, "F1": {"Vzz_1e21_V_per_m2": -3.95, "asymmetry": 0.36}, "F2": {"Vzz_1e21_V_per_m2": 20.2, "asymmetry": 0.07}, "F3": {"Vzz_1e21_V_per_m2": 20.7, "asymmetry": 0.02}, "F4": {"Vzz_1e21_V_per_m2": 9.66, "asymmetry": 0.5}, "F5": {"Vzz_1e21_V_per_m2": 20.2, "asymmetry": 0.04}, "F6": {"Vzz_1e21_V_per_m2": 11.8, "asymmetry": 0.34}, "F7": {"Vzz_1e21_V_per_m2": 19.4, "asymmetry": 0.11}}}, "ground_state": {"method": "r²SCAN", "program": "dft", "energy_above_hull_meV_per_atom": 0, "magnetic_order": "none"}, "notes_on_the_results": {"notes": ["By Löwdin's projections, As's p orbital along the axis of Vzz holds 0.56 electrons, and the two across it 0.56 each on average. These counts move charge from anions to cations, so they compare only between sites with like neighbours, and to about 0.03 electron. In our tests an imbalance of under 0.2 electron followed the gradient poorly."]}, "run_times": {"this_property": ["r²SCAN single point with electric field gradients (80 atoms, 64 k-points): 41 s on 16 vCPUs (AMD EPYC).", "r²SCAN single point (80 atoms, 64 k-points): 54 s on 16 vCPUs (AMD EPYC).", "Together these used 25 vCPU-minutes."]}}